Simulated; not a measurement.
{"formula": "BaPb2Sb2", "space_group": "R-3m", "property": "Mössbauer parameters", "of": {"nucleus": "121Sb"}, "method": {"name": "r²SCAN+rVV10", "program": "dft", "known_error": "In our tests its isomer shifts missed 16 measured ones by 0.5 mm/s on average, and its quadrupole couplings missed 83 measured ones of various elements, three of them Sb's, by 10% in the median."}, "notes": ["The parameters are for atoms at rest. Velocities are for the γ ray of 37.13 keV. The coupling is eQVzz, for the ground level's tabulated quadrupole moment Q of −543 mb (Stone, IAEA, INDC(NDS)-0833, 2021).", "The isomer shift is against InSb, from the density at the nucleus by a straight line that is fitted to the measured shifts of 16 sites. In our tests that line put InSb itself at +0.47 mm/s, and not at zero. How well it ranks similar crystals hasn't been tested.", "Spin–orbit coupling is left out, which can move the gradients at and beside Pb and Sb. In our tests it moved some heavy elements' by next to nothing, and Bi's in Bi₂Se₃ by over half."], "caution": "The crystal's structure or ground state is in some doubt; see the notes after the results.", "values": {"sites": {"Sb": {"isomer_shift_mm_per_s": 0.09, "quadrupole_coupling_mm_per_s": 4.41, "Vzz_1e21_V_per_m2": -10.1, "asymmetry": 0, "Vzz_axis": "along c"}}}, "structure": {"cell": {"a": 4.645, "c": 29.149}, "sites": [["Ba", "3a", 0, 0, 0], ["Pb", "6c", 0, 0, 0.2077], ["Sb", "6c", 0, 0, 0.409]], "relaxed_in": "r²SCAN+rVV10", "starting_structure": "a calculated one from the Alexandria database"}, "ground_state": {"method": "r²SCAN+rVV10", "program": "dft", "energy_above_hull_meV_per_atom": 0, "magnetic_order": "none"}, "notes_on_the_results": {"notes": ["By Löwdin's projections, Sb's valence shell holds 1.57 s and 3.63 p electrons, of which the p orbital along the axis of Vzz holds 1.28 electrons, and the two across it 1.17 each on average. These counts move charge from anions to cations, so they compare only between sites with like neighbours, and to about 0.03 electron. In our tests an imbalance of under 0.2 electron followed the gradient poorly. In a few test crystals an s electron was worth about −19 mm/s of shift, and a p electron +1.", "The remaining notes are on the crystal's structure and ground state.", "The ground state's bands, in r²SCAN+rVV10, touch or overlap only slightly, and that functional can close a real gap."]}, "run_times": {"this_property": ["r²SCAN+rVV10 single point with electric field gradients, 2 runs (5 atoms): 8 s (1,323 k-points) and 11 s (2,700 k-points) on 16 vCPUs (Intel Xeon).", "r²SCAN+rVV10 single point (5 atoms, 578 k-points): 22 s on 4 vCPUs (Intel Xeon).", "Together these used 6.5 vCPU-minutes."]}}